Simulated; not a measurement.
{"formula": "CaMgPd", "space_group": "Pnma", "property": "phonon-limited electrical resistivity", "method": {"name": "Harmonic phonons and their coupling to the electrons by linear response in r²SCAN, without spin–orbit coupling, and then the Boltzmann equation, whose result our own script scales to the converged plasma energy", "program": "dft", "known_error": "In our tests it gave 0.35 to 1.6 times the measured resistivities of 37 compounds, and typically 0.85 times."}, "notes": ["The mesh of phonons stands for a supercell 11 Å wide. The electrons' smearing of 0.4 eV, with which the phonons were calculated, can hide a weak charge-density wave. For the sums over the Fermi surface, the phonons and their coupling were interpolated onto a much denser mesh.", "The resistivity that is given without an axis is the inverse of the conductivity's mean over directions, the mean free path is a mean too, and the plasma energy a root mean square.", "In our tests on 20 superconductors, λ in r²SCAN was typically 1.5 times the value inferred from experiment."], "caution": "Some of these results are doubtful; see the notes after them.", "structure": {"cell": {"a": 7.339, "b": 4.309, "c": 8.48}, "sites": [["Ca", "4c", 0.0304, 0.25, 0.1758], ["Mg", "4c", 0.139, 0.25, 0.5615], ["Pd", "4c", 0.2709, 0.25, 0.8751]], "relaxed_in": "r²SCAN", "starting_structure": "a calculated one from the Materials Project"}, "values": {"resistivity_300K_microohm_cm": 9.8, "resistivity_by_axis_300K_microohm_cm": {"a": 9.8, "b": 8.5, "c": 12}, "resistivity_rise_300K_percent_per_K": 0.36, "resistivity_77K_microohm_cm": 1.7, "resistivity_of_8nm_wire_along_best_of_three_axes_300K_microohm_cm": 20, "current_weighted_mean_free_path_300K_nm": 18, "drude_lifetime_300K_fs": 24, "electronic_thermal_conductivity_by_wiedemann_franz_300K_W_per_m_K": 75, "plasma_energy_eV": 4.6, "plasma_energy_by_axis_eV": {"a": 4.6, "b": 4.9, "c": 4.2}, "root_mean_square_fermi_speed_1e6_m_per_s": 0.67, "states_of_both_spins_at_fermi_level_per_eV_per_atom": 0.4, "electron_phonon_coupling_lambda": 0.18, "transport_electron_phonon_coupling": 0.18, "phonon_energy_below_which_half_of_the_transport_coupling_lies_meV": 12, "phonon_energy_below_which_half_of_the_resistivity_at_77K_lies_meV": 10}, "ground_state": {"method": "r²SCAN", "program": "dft", "energy_above_hull_meV_per_atom": 0, "magnetic_order": "none"}, "notes_on_the_results": {"notes": ["In μΩ cm, the resistivity is 1207 times the transport coupling, λ_tr, over the square of the plasma energy in eV, times 0.96 for how fully 300 K excites the phonons, and times 0.99 for the rest: the current favours the states that scatter least, and the bands change within kT of the Fermi level. The rise with temperature and the value at 77 K are by Ziman's formula, which at 77 K lay 10 to 80% above the full Boltzmann equation in our tests.", "The wire is a square one along b, the best of three directions at right angles, whose walls scatter every electron diffusely. Wires in other directions may differ: in our two tests on cubic metals, they gave up to 7% more in NiAl, and about twice as much in ReO₃.", "The mean free path isn't scaled to the converged plasma energy, and its convergence with the mesh for the Fermi surface wasn't checked. With an eighth of the points on the mesh for the Fermi surface, the resistivity comes out within 1%, and the wire's differs by under 1%. The full mesh's density of states is within 3% of the converged one. The phonons' own mesh wasn't refined. At q = (0, 0, 0.5), q = (0, 0.5, 0.5), q = (0.5, 0, 0), q = (0.5, 0, 0.5), q = (0.5, 0.5, 0) and q = (0.5, 0.5, 0.5) in the reciprocal axes of the cell that is given, where a distortion would double the primitive cell, the phonons are merely interpolated, so an instability there could be missed."]}, "run_times": {"this_property": ["r²SCAN single point, 2 runs (12 atoms): 8 s (32 k-points) and 24 s (320 k-points) on 4 vCPUs (AMD EPYC).", "r²SCAN relaxation (12 atoms, 144 k-points, 4 steps): 11 s on 16 vCPUs (AMD EPYC).", "r²SCAN DFPT electron–phonon coupling with its ground state, Boltzmann resistivity and Eliashberg equations (12 atoms, 108 k-points, 4-point q-mesh, 2,048-point fine k- and q-mesh): 74 min on 60 vCPUs (Intel Xeon).", "Together these used 74 vCPU-hours."]}}